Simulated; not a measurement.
{"formula": "MgZnS2", "space_group": "I-42d", "property": "relaxed structure and formation energy", "method": {"name": "r²SCAN", "program": "dft", "known_error": "On compounds other than oxides and halides in our tests, it missed measured formation enthalpies by 0.06 eV per atom and volumes by 1.6% on average. Its competing phases and elements may have used any of our builds. Put on one zero, their energies agreed within 0.13 meV per atom in nine of ten, but about one magnetic run in fifty ended in another state."}, "notes": ["A learned potential took the relaxation's first steps, and DFT finished it. No distortion of lower symmetry was looked for, except any that an order of spins or orbitals brings, so the crystal may be unstable against one.", "The hull is built from a list of measured and predicted phases of these elements, in the same method. Most of those were relaxed by a learned potential and then loosely by DFT, which in a few left the potential's cell as it was.", "The formation energy is relative to hcp Mg, hcp Zn and orthorhombic S₈.", "The gap in r²SCAN is typically 20 to 30% too narrow, by our tests."], "caution": "Some of these results are doubtful; see the notes after them.", "values": {"formation_energy_eV_per_atom": -1.303, "energy_above_hull_meV_per_atom": 27, "cohesive_energy_eV_per_atom": 3.58, "band_gap_eV": 3.39, "gap_is_direct": true, "least_direct_gap_eV": 3.39, "density_g_per_cm3": 3.03, "volume_Å3_per_atom": 21.1, "magnetic_order": "none", "dimensions_of_bonding": 3, "is_polar": false, "nearest_neighbours_Å": {"Zn–S": 2.35, "Mg–S": 2.44}, "neighbours": {"Mg": "4 S at 2.44 Å [MgS₄ tetrahedron]", "Zn": "4 S at 2.35 Å [ZnS₄ tetrahedron]", "S": "2 Zn at 2.35 Å and 2 Mg at 2.44 Å"}, "shortest_distances_of_other_pairs_Å": {"Mg–Mg": 3.9, "Mg–Zn": 3.9, "Zn–Zn": 3.9}, "lowest_mixture_of_other_formulas": [{"formula": "MgS", "space_group": "Fm-3m", "share_of_atoms": 0.5, "formation_energy_eV_per_atom": -1.677, "structure_is_from": "the Materials Project"}, {"formula": "ZnS", "space_group": "F-43m", "share_of_atoms": 0.5, "formation_energy_eV_per_atom": -0.982, "structure_is_from": "the Materials Project"}], "energy_above_that_mixture_meV_per_atom": 27}, "structure": {"cell": {"a": 5.538, "c": 11.008}, "sites": [["Mg", "4a", 0, 0, 0], ["Zn", "4b", 0, 0, 0.5], ["S", "8d", 0.2652, 0.25, 0.125]], "relaxed_in": "r²SCAN", "before_relaxation": {"source": "a calculated one from the Alexandria database", "space_group": "I-42d", "cell": {"a": 5.588, "c": 11.1}, "sites": [["Mg", "4a", 0, 0, 0], ["Zn", "4b", 0, 0, 0.5], ["S", "8d", 0.2642, 0.25, 0.125]]}}, "notes_on_the_results": {"notes": ["Through its 4 S, Mg shares corners with 4 Mg (Mg–S–Mg 106°) and 8 Zn. Through its 4 S, Zn shares corners with 8 Mg and 4 Zn (Zn–S–Zn 113°).", "Another structure of this formula, one from the Materials Project in space group P-4m2, lies 4 meV per atom above the crystal, which counts as a tie, and has nearly the same volume.", "No moments survive from a start with parallel spins.", "The band gap is direct, at Γ."]}, "run_times": {"relaxation_and_ground_state": ["The learned potential PET-MAD, first guess at the structure, which DFT may not use (8 atoms): 12 s on 4 vCPUs (AMD EPYC).", "r²SCAN single point, 2 runs (8 atoms): 10 s (245 k-points) and 12 s (75 k-points, spin-polarised) on 4 vCPUs (AMD EPYC).", "r²SCAN relaxation (8 atoms, 75 k-points, 4 steps): 7 s on 4 vCPUs (AMD EPYC).", "r²SCAN single point with band energies, 2 runs (8 atoms, 75 k-points): 5 s (bands at 3 k-points) and 12 s (bands at 61 k-points) on 4 vCPUs (AMD EPYC).", "Together these used 3.9 vCPU-minutes."]}}